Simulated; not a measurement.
{"formula": "KGdSiTe4", "space_group": "P2_1", "property": "refractive index and optical absorption", "method": {"name": "r²SCAN+rVV10 by independent particles, moved to HSE06's gap, without excitons, local fields, phonons or spin–orbit coupling", "program": "dft", "known_error": "We have no test on magnets, and in our tests on 54 other crystals with direct gaps over 1.2 eV, it missed the refractive index measured below the gap by 3% on average."}, "notes": ["In a magnet one shift for all transitions is crude, and those within an ion's own shell, which colour many such crystals, are missing. If p, d or f levels of Te form a band edge, spin–orbit coupling mixes them, which can brighten a weak or forbidden transition, though not one that parity forbids, and can shrink the spread between polarisations. r²SCAN+rVV10 misplaces the f levels of Gd, so the transitions from or to them are unreliable.", "The onsets share the error of HSE06's gap. In our tests on 150 semiconductors to which it gave 1 to 4 eV, HSE06 missed the measured gap by 0.3 eV on average, and was up to about 1 eV too narrow in ionic ones.", "The remaining notes are on the crystal's structure and ground state.", "The gap in r²SCAN+rVV10 is typically 20 to 30% too narrow, by our tests.", "With spin–orbit coupling a gap in r²SCAN+rVV10 is usually too narrow, so it needn't be nearer the real one than the gap without.", "r²SCAN+rVV10 can choose the wrong magnetic order, or give one to a crystal that really has none."], "caution": "Some of these results are doubtful; see the notes after them.", "values": {"refractive_index_at_long_wavelengths": 2.66, "electronic_permittivity": 7.08, "refractive_index_at_589_nm": 3.09, "refractive_index_at_589_nm_by_polarisation": {"perpendicular to the ab plane": 2.82, "along b": 3.19, "along a": 3.24}, "birefringence_at_long_wavelengths": 0.204, "birefringence_at_589_nm": 0.415, "abbe_number": null, "onset_of_direct_absorption_at_1_per_μm_eV": 2.01, "onset_above_band_gap_eV": 0.19, "onset_of_direct_absorption_at_10_per_μm_eV": 2.55, "direct_absorption_at_589_nm_per_μm": 1.7, "efficiency_of_an_ideal_solar_cell_0.5_μm_thick_by_direct_absorption_percent": 20.9}, "structure": {"cell": {"a": 7.189, "b": 7.546, "c": 9.318, "beta": 107.84}, "sites": [["K", "2a", 0.2381, 0, 0.0578], ["Gd", "2a", 0.2332, 0.9982, 0.5533], ["Si", "2a", 0.2187, 0.4597, 0.3224], ["Te", "2a", 0.0124, 0.735, 0.2865], ["Te", "2a", 0.0395, 0.7222, 0.731], ["Te", "2a", 0.4185, 0.4539, 0.1473], ["Te", "2a", 0.432, 0.3945, 0.585]], "relaxed_in": "r²SCAN+rVV10", "starting_structure": "a guess, made by putting other elements into another crystal's structure, and relaxing or resizing it with learned potentials"}, "ground_state": {"method": "r²SCAN+rVV10", "program": "dft", "energy_above_hull_meV_per_atom": 10, "magnetic_order": "ferromagnetic", "kind_of_order_is_decided_in_this_method": false}, "notes_on_the_results": {"notes": ["Every transition is moved up by 0.38 eV, which makes the least direct gap 1.83 eV, as in HSE06. That is also its band gap, to within 0.02 eV.", "The transition across r²SCAN+rVV10's least direct gap, at Γ, is weak: its Kane energy 2|p|²/m is 0.15 eV, as a mean over polarisations. That is summed over the 2 transitions within about 0.03 eV of the lowest. The first transition at that point whose mean Kane energy is 1 eV or more lies 0.77 eV higher.", "Some polarisation reaches 1 per μm at 1.98 eV, and at 2.23 eV all of them do, a spread of 0.25 eV. The first polarisation lies at 3° from a and the last nearly perpendicular to the ab plane, 87° apart.", "Up to 9 eV, the mean ε₂, smoothed by 0.1 eV, has a peak of 11 at 5.6 eV.", "Light of 589 nm lies above the direct gap, so the index there is the real part of a complex one, which we haven't tested and which can change fast with the wavelength. The mean index rises by 0.3425 from 656 to 486 nm, for an Abbe number of 6.1, which doesn't count, since the crystal absorbs at or near those wavelengths.", "Sunlight (AM1.5G) offers 19.1 mA/cm² above the band gap of 1.82 eV, of which a film 500 nm thick on a mirror, with no reflection at its front, absorbs 15.0. With only the radiative loss of a perfect absorber with that gap, a film's efficiency would be 20.9%.", "Spin–orbit coupling, which is left out, narrows the band gap by an estimated 0.24 eV, and may move the onsets by as much. The absorption at 589 nm could then be much stronger.", "The remaining notes are on the crystal's structure and ground state.", "The magnetic order is undecided, since the lowest states are too close to rank with confidence.", "The gap depends on the order: in r²SCAN+rVV10 and on the same k-points, another state, with opposed spins and no net moment, has a gap that is 0.10 eV wider."]}, "run_times": {"this_property": ["HSE06 single point with band energies (14 atoms, 20 k-points, bands at 7 k-points, spin-polarised): 1.9 min on 16 vCPUs (Intel Xeon).", "PBEsol+U single point (14 atoms, 6 k-points, spin-polarised): 19 s on 4 vCPUs (Intel Xeon).", "HSE06 single point (14 atoms, 20 k-points, spin-polarised): 71 s on 16 vCPUs (Intel Xeon).", "r²SCAN+rVV10 single point with independent-particle optics (14 atoms, 96 k-points, 48-point k-mesh for the optics, 209 bands, k·p interpolation between the k-points, spin-polarised): 3.1 min on 16 vCPUs (Intel Xeon).", "r²SCAN+rVV10 single point with independent-particle optics (14 atoms, 96 k-points, 1 k-point for the optics, 48 empty bands, spin-polarised): 3.5 min on 16 vCPUs (Intel Xeon).", "Together these used 2.6 vCPU-hours."]}}